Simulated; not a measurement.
{"title": "HI splitting its H–I bond, from starts over In and PH, on InP(100)-(2×2), ending in P dimers with one H each", "sort": "an etchant's dissociation", "process": "chemical etching, by neutral molecules or atoms in a vacuum, with no ions, light or solvent", "equation": "*PH + HI(g) → I (on 1 P) + *PH–H", "notation": "A star marks an atom that is bound to the rest of the solid, a dot a dangling bond, and (g) one molecule or atom in the gas.", "surface": "InP(100)-(2×2), ending in P dimers with one H each.", "molecules": ["HI, hydrogen iodide"], "series": [{"series": "A molecule parts over two of the surface's atoms (the proton's relay: none; the surface: InP(100)-(2×2), ending in P dimers with one H each; the atoms to which its halves are drawn: In and PH)", "what_changes": "the etchant", "here": "HI"}], "method": {"slab": "The slab was cut from the bulk crystal, with 9 atomic layers and a back of P dimers with one H each, which fills its bands. The lowest 4 layers and their H are held. For this record DFT relaxed all but the 36 held atoms of the slab's 80 (In₃₂P₄₀H₈), in a periodic cell of 11.77 by 11.77 Å at 90° (1.39 nm²) that is 30 Å high.", "dft": "Plane-wave PAW DFT, with a cutoff of 510 eV (around which the plane waves fade out), a 2×2 mesh of k-points shifted from Γ by 0.5 and 0.5 of a step, Gaussian smearing of 0.01 eV and a dipole correction. Each gas is one molecule in a box, at the same cutoff. Structures were converged on r²SCAN+rVV10's own forces, to 0.03 eV/Å unless a doubt says otherwise, by our optimiser, in which a learned potential only chooses the next point. Each energy is then a single point with a search for lower electronic states, magnetic ones included. The values in HSE06-D3(BJ), rev-vdW-DF2 and RPBE are such single points on r²SCAN+rVV10's structures, and not those methods' own minima or saddles. RPBE has no dispersion term, so can put a state that dispersion binds, as it does a large adsorbed molecule, far too high.", "search": "Paths were searched with the potential PET-MAD (PET-MAD-S 1.6, learned from r²SCAN without spin), with D3(BJ) added. From 2 choices of reacting atoms it relaxed 96 poses with the bonds half made, tried to climb from 3 of them to saddles, and drove the bonds from 10 other starts, and found 3 paths, repeats included. The choices were of these sorts: over two bonded atoms; over two atoms that aren't bonded. 3 of the lowest paths were then tried in DFT. The record gives one that runs downhill from the gas if there is one, and otherwise the lowest, preferring those without side reactions. Each saddle has a negative curvature in DFT, and was followed down on both sides. A lower path, or another reaction altogether, may exist. Any barrier between the gas and the path's start wasn't searched for in DFT. Beside those counts, a second search from 22 new starts, with another learned potential, offered DFT two further paths.", "zero_point_terms": "They are harmonic, from the vibrations of 13 atoms at and around the reacting bonds, with all the others held.", "warnings": "The optimiser's points go through the program's interface for dynamics, which can warn of a trajectory's energy whenever the search jumps to an unrelated structure. A real change of electronic state at a given structure shows against its single point, and is then listed as a doubt."}, "known_errors": ["This sort of step hasn't been checked against measurements. Where 17 saddles from the same search were set against experiments, mostly for small molecules on silicon and metals, r²SCAN+rVV10's energy from the gas was off by 0.38 eV on average (70% of their mean size), and too low in 16.", "In a random 44 steps with a whole barrier, a harder search from another seed moved that by a mean 0.04 eV (3%), and lowered no highest saddle by over 0.05 eV, but in two it found only a barrier 0.3 or 0.5 eV (5 or 48%) higher. Of eight with a partial or stray path, it lowered one by 1.05 eV (75% of those barriers' mean). Of 11 with no barrier, it gave a saddle in one. ", "Energies are electronic ones, extrapolated to no smearing, with no zero-point, thermal or entropy terms and no spin–orbit coupling. They hold for this slab and coverage, and the slab's size wasn't varied for this case."], "doubts": ["Some of these results are doubtful; see the notes after them."], "reacting_bonds": {"mechanism_searched": "The molecule's I is drawn towards In, but may end elsewhere. Its H goes to PH.", "site_and_mechanism": "over two atoms that aren't bonded", "bonds_to_form": ["P71–H82"], "bonds_to_break": ["I81–H82"], "pairs_that_the_search_drew_together": ["In57–I81"]}, "outcome": "One saddle was found on the path.", "values": [{"quantity": "barrier", "definition": "The energy of the saddle less that of the path's start.", "eV": {"r²SCAN+rVV10": 0.95, "HSE06-D3(BJ)": 1.04, "rev-vdW-DF2": 0.75, "RPBE": 0.79}, "agreement": "The slab's 3 methods with dispersion span 0.29 eV, or 31% of r²SCAN+rVV10's value.", "zero_point_term_to_add_eV": {"r²SCAN+rVV10": 0.04}}, {"quantity": "saddle's energy from the gas", "definition": "The energy of the saddle less that of the reactants apart. It's negative where the saddle lies below the gas's level.", "eV": {"r²SCAN+rVV10": 0.6, "HSE06-D3(BJ)": 0.61, "rev-vdW-DF2": 0.44, "RPBE": 0.77}, "agreement": "The slab's 3 methods with dispersion agree on the sign, and span 0.17 eV, or 28% of r²SCAN+rVV10's value. RPBE, without dispersion, has the same sign as r²SCAN+rVV10.", "zero_point_term_to_add_eV": {"r²SCAN+rVV10": 0.05}}, {"quantity": "reverse barrier", "definition": "The energy of the saddle less that of the path's end.", "eV": {"r²SCAN+rVV10": 0.06, "HSE06-D3(BJ)": 0.07, "rev-vdW-DF2": 0.07, "RPBE": 0.06}, "agreement": "The slab's 3 methods with dispersion span 0.01 eV.", "zero_point_term_to_add_eV": {"r²SCAN+rVV10": -0.03}}, {"quantity": "adsorption energy", "definition": "The energy of the path's start less that of the reactants apart. It's negative where the gas binds, before it reacts. Only places near the reacting sites were searched.", "eV": {"HSE06-D3(BJ)": -0.43, "rev-vdW-DF2": -0.31, "RPBE": -0.01}, "zero_point_term_to_add_eV": {"r²SCAN+rVV10": 0.01}}, {"quantity": "reaction energy", "definition": "The energy of the path's end less that of the reactants apart. It's negative where the step releases energy. The product is the minimum in which this path ends, and may not be the lowest.", "eV": {"r²SCAN+rVV10": 0.54, "HSE06-D3(BJ)": 0.54, "rev-vdW-DF2": 0.36, "RPBE": 0.71}, "agreement": "The slab's 3 methods with dispersion agree on the sign, and span 0.18 eV, or 33% of r²SCAN+rVV10's value. RPBE, without dispersion, has the same sign as r²SCAN+rVV10.", "zero_point_term_to_add_eV": {"r²SCAN+rVV10": 0.08}}, {"quantity": "reaction energy to the lowest product found", "definition": "The energy of the same bond's splitting, to the lowest product of a separate search over sites and conformers, which a learned potential proposed and DFT relaxed. No path to that product was calculated. This case's series take this value. Its route or site: over two bonded atoms. In it In57 is bonded to P54, P70, P49 and I81; P69 is bonded to H79, H82 and P66; I81 is bonded to In64 and In57; H82 is bonded to P69. The lowest product also has In57–P69 and In64–P69 parted, which its energy includes.", "eV": {"r²SCAN+rVV10": -1.34, "HSE06-D3(BJ)": -1.42, "rev-vdW-DF2": -1.26, "RPBE": -0.9}, "agreement": "The slab's 3 methods with dispersion agree on the sign, and span 0.16 eV, or 12% of r²SCAN+rVV10's value. RPBE, without dispersion, has the same sign as r²SCAN+rVV10."}], "rate_constants": {"about": "log₁₀ of rates in s⁻¹ over one saddle at one site, by harmonic transition-state theory. Each takes its method's energies, and r²SCAN+rVV10's quantum vibrations of the atoms that the zero-point terms cover, with those under 50 cm⁻¹ raised to that. The spread is that of the methods with dispersion. It isn't the whole error, since tunnelling, other paths, anharmonic motion and the other atoms' entropy are left out. None is given where a barrier is too low for the theory, or from a molecule that the method binds by under 3kT. They haven't been checked against measurements, and aren't rates of growth or etching.", "tables": [{"of": "From the gas over the saddle. It's for a free site and an ideal gas at 1 Torr, and holds while adsorbed molecules mostly desorb again. None is given where they would mostly fill the site.", "rates": [{"celsius": 25, "log10_per_second": {"r²SCAN+rVV10": -8.4, "HSE06-D3(BJ)": -8.6, "rev-vdW-DF2": -5.7, "RPBE": -11.4}, "spread_in_decades": 2.9}, {"celsius": 250, "log10_per_second": {"r²SCAN+rVV10": -3.6, "HSE06-D3(BJ)": -3.7, "rev-vdW-DF2": -2.0, "RPBE": -5.3}, "spread_in_decades": 1.7}, {"celsius": 600, "log10_per_second": {"r²SCAN+rVV10": -0.9, "HSE06-D3(BJ)": -1.0, "rev-vdW-DF2": 0.0, "RPBE": -1.9}, "spread_in_decades": 1.0}]}, {"of": "From the path's start over the saddle. The molecule can desorb instead, so this doesn't rank gases by how readily they react.", "rates": [{"celsius": 25, "log10_per_second": {"r²SCAN+rVV10": -3.9, "HSE06-D3(BJ)": -5.5, "rev-vdW-DF2": -0.5, "RPBE": null}, "spread_in_decades": 5.0}, {"celsius": 250, "log10_per_second": {"r²SCAN+rVV10": 3.4, "HSE06-D3(BJ)": 2.5, "rev-vdW-DF2": 5.3, "RPBE": null}, "spread_in_decades": 2.8}, {"celsius": 600, "log10_per_second": {"r²SCAN+rVV10": 7.2, "HSE06-D3(BJ)": 6.7, "rev-vdW-DF2": 8.4, "RPBE": null}, "spread_in_decades": 1.7}]}, {"of": "Backwards from the path's end over the saddle.", "rates": [{"celsius": 25, "log10_per_second": {"r²SCAN+rVV10": null, "HSE06-D3(BJ)": 11.6, "rev-vdW-DF2": 11.5, "RPBE": 11.6}}, {"celsius": 250, "log10_per_second": {"r²SCAN+rVV10": null, "HSE06-D3(BJ)": 11.9, "rev-vdW-DF2": 11.8, "RPBE": 11.9}}, {"celsius": 600, "log10_per_second": {"r²SCAN+rVV10": null, "HSE06-D3(BJ)": 12.0, "rev-vdW-DF2": 12.0, "RPBE": 12.0}}]}]}, "states": {"about": "All of these are r²SCAN+rVV10's, unless a key names another method. An atom's number is its place in the cell, and a bonded neighbour is any atom within about 1.3 times the sum of the covalent radii, which at a saddle can be a mere contact. Energies count from the surface before the step, with any arriving gas far away. An imaginary wavenumber is from DFT's curvature along a direction that the optimiser's model gave, so its size is a lower limit. Stiff vibrations are the harmonic ones above 1300 cm⁻¹, of the atoms around the reacting bonds alone. Bader's charges are left out where their basins were doubtful, and on a slab with covalent bonds between like atoms, where their signs can mislead. Löwdin's are on another scale, and are too positive by the electrons that their orbitals miss, as their mean shows. A slab's gap and edges are those of the whole thin slab at its k-points, surface states and underside included, so they aren't the material's own. Those points omit Γ, so they can overstate even the slab's gap, and serve only to compare states. Where a molecule has no bound empty level, its LUMO is a state of its box. The dipole is the whole cell's, and is positive where its positive end is on top.", "in_order": [{"state": "the surface before the step", "is": "a minimum", "stiff_vibrations_per_cm": [2391, 2395], "bonded_neighbours_Å": {"In57": "P54 2.54, P70 2.57, P49 2.61, P69 2.64", "P71": "H80 1.42, P70 2.24, In59 2.64, In62 2.64"}, "loewdin_charges_e": {"In57": 0.3, "P71": 0.06, "mean of all atoms": 0.03}, "gap_eV": {"r²SCAN+rVV10": 1.31, "HSE06-D3(BJ)": 1.73}, "band_edges_from_the_vacuum_eV": {"r²SCAN+rVV10": {"highest_filled": -5.02, "lowest_empty": -3.7}, "HSE06-D3(BJ)": {"highest_filled": -5.25, "lowest_empty": -3.52}}, "dipole_e_Å": 0.02}, {"state": "the arriving gas", "is": "a molecule of HI", "lengths_Å": {"I81–H82": 1.61}, "stiff_vibrations_per_cm": [2322], "bonded_neighbours_Å": {"I81": "H82 1.61", "H82": "I81 1.61"}, "loewdin_charges_e": {"I81": -0.04, "H82": 0.11, "mean of all atoms": 0.04}, "homo_lumo_gap_eV": {"r²SCAN+rVV10": 5.62, "HSE06-D3(BJ)": 6.19}}, {"state": "the path's start", "is": "a minimum", "lengths_Å": {"P71–H82": 3.03, "I81–H82": 1.74, "In57–I81": 4.83}, "stiff_vibrations_per_cm": [2385, 2397], "bonded_neighbours_Å": {"In57": "P54 2.53, P70 2.57, P49 2.60, P69 2.62", "P71": "H80 1.42, P70 2.23, In59 2.64, In62 2.64", "I81": "H82 1.74", "H82": "I81 1.74"}, "loewdin_charges_e": {"In57": 0.3, "P71": 0.06, "I81": -0.21, "H82": 0.06, "mean of all atoms": 0.03}, "gap_eV": {"r²SCAN+rVV10": 1.32, "HSE06-D3(BJ)": 1.73}, "dipole_e_Å": -0.44}, {"state": "the saddle", "is": "a saddle", "energy_eV": 0.6, "lengths_Å": {"P71–H82": 1.46, "I81–H82": 2.44, "In57–I81": 4.72}, "angles_deg": {"I81–H82–P71": 143}, "imaginary_wavenumber_per_cm": 46, "stiff_vibrations_per_cm": [1965, 2403, 2405], "bonded_neighbours_Å": {"In57": "P54 2.56, P70 2.56, P69 2.62, P49 2.63", "P71": "H80 1.41, H82 1.46, P70 2.21, In59 2.77", "I81": "none", "H82": "P71 1.46"}, "loewdin_charges_e": {"In57": 0.32, "P71": 0.22, "I81": -0.44, "H82": 0.06, "mean of all atoms": 0.03}, "gap_eV": {"r²SCAN+rVV10": 0.92, "HSE06-D3(BJ)": 1.25}, "dipole_e_Å": -0.76, "other_bonds_since_the_reactants": "In62–P71 parted"}, {"state": "the path's end", "is": "a minimum", "energy_eV": 0.54, "lengths_Å": {"P71–H82": 1.42, "I81–H82": 3.13, "In57–I81": 4.77}, "stiff_vibrations_per_cm": [2365, 2416, 2420], "bonded_neighbours_Å": {"In57": "P54 2.55, P70 2.57, P69 2.60, P49 2.61", "P71": "H80 1.41, H82 1.42, P70 2.21, In59 2.76", "I81": "P66 2.64", "H82": "P71 1.42"}, "loewdin_charges_e": {"In57": 0.31, "P71": 0.29, "I81": -0.23, "H82": 0.04, "mean of all atoms": 0.03}, "gap_eV": {"r²SCAN+rVV10": 1.28, "HSE06-D3(BJ)": 1.63}, "dipole_e_Å": -0.29, "other_bonds_since_the_reactants": "P66–I81 formed, and In62–P71 parted"}]}, "structures": {"about": "Positions in Å of the reacting groups and the atoms that hold them, with the vacuum along +z. The minima and saddles are r²SCAN+rVV10's. The slab is periodic in its plane, so two bonded atoms may be printed a cell apart.", "the path's start": "P49 7.36 4.41 16.13; P54 4.40 7.36 15.61; In57 5.78 6.10 17.32; In59 6.15 11.72 17.39; In62 3.00 8.57 17.35; P66 2.11 6.74 18.91; P69 3.66 5.17 18.55; P70 6.71 7.99 18.78; P71 5.15 9.55 18.52; H80 4.85 9.79 19.88; I81 5.19 7.17 21.99; H82 6.11 7.53 20.55", "the saddle": "P49 7.34 4.43 16.15; P54 4.44 7.40 15.70; In57 5.85 6.17 17.44; In59 6.17 11.67 17.39; In62 2.61 8.34 17.15; P66 2.20 6.78 19.08; P69 3.71 5.17 18.58; P70 7.10 7.77 19.00; P71 5.73 9.51 19.07; H80 6.23 10.13 20.24; I81 3.93 7.43 21.57; H82 4.58 8.91 19.74", "the path's end": "P49 7.37 4.43 16.12; P54 4.40 7.41 15.75; In57 5.90 6.16 17.39; In59 6.22 11.74 17.36; In62 2.43 8.13 17.23; P66 2.49 6.70 19.40; P69 3.86 5.08 18.61; P70 7.10 7.80 18.97; P71 5.74 9.55 18.97; H80 5.89 10.01 20.30; I81 3.88 7.19 21.59; H82 4.44 9.02 19.12"}, "notes_on_the_results": {"doubts": ["Another proposed path, which might be lower, came to nothing in DFT. It reacted in another way first."]}, "run_times": ["search for the step's paths with the learned potential PET-MAD and D3(BJ) (82 atoms): 1,601 s on 16 vCPUs (AMD EPYC).", "starts for a second search with the learned potential PET-MAD and D3(BJ) (82 atoms): 137 s on 8 vCPUs (Intel Xeon).", "searches for saddles and their ends with a learned potential, and not DFT (82 atoms): 17 s on one shared H100.", "single points on a second search's paths with the learned potential PET-MAD and D3(BJ) (82 atoms): 28 s on 4 vCPUs (AMD EPYC).", "r²SCAN+rVV10 relaxation, with the learned potential PET-MAD choosing the steps, 6 runs (80 to 82 atoms): 137 to 324 s each on 16 vCPUs (AMD EPYC, Intel Xeon, Intel Xeon 6975P-C).", "r²SCAN+rVV10 single point, with a search for lower electronic states, 9 runs (80 to 82 atoms): 85 to 366 s each on 16 vCPUs (AMD EPYC, Intel Xeon).", "r²SCAN+rVV10 relaxation of a molecule in the DFT code, with the learned potential PET-MAD choosing the steps (2 atoms): 13 s on 8 vCPUs (AMD EPYC).", "r²SCAN+rVV10 single point of a molecule in the DFT code, with a search for lower electronic states (2 atoms): 13 s on 8 vCPUs (AMD EPYC).", "r²SCAN+rVV10 search for saddles and their ends in the DFT code, with the learned potential PET-MAD choosing the steps (82 atoms): 1,563 s on 16 vCPUs (AMD EPYC).", "search for the lowest product with the learned potential PET-MAD and D3(BJ) (82 atoms): 343 s on 16 vCPUs (AMD EPYC).", "rev-vdW-DF2 single point, with a search for lower electronic states, 2 runs (80 to 82 atoms): 227 to 474 s each on 16 vCPUs (Intel Xeon).", "RPBE single point, with a search for lower electronic states, 2 runs (80 to 82 atoms): 125 to 233 s each on 16 vCPUs (Intel Xeon, Intel Xeon Platinum 8259CL).", "HSE06-D3(BJ) single point, with a search for lower electronic states, 2 runs (80 to 82 atoms): 1,334 to 1,553 s each on 16 vCPUs (Intel Xeon).", "ωB97M-V single point, with a search for lower electronic states (82 atoms): 3,719 s on 16 vCPUs (AMD EPYC).", "rev-vdW-DF2 single point of a molecule in the DFT code, with a search for lower electronic states (2 atoms): 24 s on 8 vCPUs (Intel Xeon).", "RPBE single point of a molecule in the DFT code, with a search for lower electronic states (2 atoms): 14 s on 8 vCPUs (AMD EPYC).", "HSE06-D3(BJ) single point of a molecule in the DFT code, with a search for lower electronic states (2 atoms): 24 s on 8 vCPUs (AMD EPYC).", "rev-vdW-DF2 single points on 3 structures in the DFT code, with a search for lower electronic states (82 atoms): 800 s on 16 vCPUs (Intel Xeon).", "RPBE single points on 3 structures in the DFT code, with a search for lower electronic states (82 atoms): 507 s on 16 vCPUs (Intel Xeon).", "HSE06-D3(BJ) single points on 3 structures in the DFT code, with a search for lower electronic states (82 atoms): 4,571 s on 16 vCPUs (Intel Xeon).", "r²SCAN+rVV10 force constants by finite differences in the DFT code, 4 runs (80 to 82 atoms): 1,572 to 2,051 s each on 16 vCPUs (AMD EPYC 9755, Intel Xeon 6975P-C).", "r²SCAN+rVV10 force constants by finite differences in the DFT code (2 atoms): 43 s on 8 vCPUs (Intel Xeon)."]}